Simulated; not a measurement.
{"formula": "C28H36O2S4Si2", "space_group": "P-1", "property": "band gap", "method": {"name": "HSE06, without phonons or spin–orbit coupling, but for the values that name the coupling", "program": "dft", "known_error": ""}, "values": {"band_gap_eV": 0.67, "gap_type": "direct", "valence_top_at": "Γ", "conduction_bottom_at": "Γ", "least_direct_gap_eV": 0.67, "band_gap_with_spin_orbit_eV": 0.68}, "structure": {"cell": {"a": 6.325, "b": 7.013, "c": 16.486, "alpha": 82.7, "beta": 85.4, "gamma": 77.36}, "sites": [["H", "2i", -0.0332, 0.1483, 0.1465], ["H", "2i", -0.0259, 0.6021, 0.0576], ["H", "2i", 0.0087, 0.8405, 0.0185], ["H", "2i", 0.0417, 0.5225, 0.7295], ["H", "2i", 0.2488, 0.8964, 0.7844], ["H", "2i", 0.2334, 0.9619, 0.885], ["H", "2i", 0.2071, 0.4371, 0.8133], ["H", "2i", 0.1937, 0.2526, 0.5226], ["H", "2i", 0.2028, 0.6324, -0.0074], ["H", "2i", 0.2034, 0.5398, 0.3647], ["H", "2i", 0.2748, 0.3353, 0.7196], ["H", "2i", 0.2378, 0.3874, 0.1561], ["H", "2i", 0.3088, 0.9824, 0.0706], ["H", "2i", 0.4666, 0.4352, 0.0951], ["H", "2i", 0.4356, 0.4821, 0.1987], ["H", "2i", 0.4955, 0.7752, 0.039], ["H", "2i", 0.4975, 0.6238, 0.4488], ["H", "2i", 0.4907, 0.8338, 0.1405], ["Si", "2i", 0.0265, 0.7956, 0.2024], ["C", "2i", 0.0867, 0.9751, 0.5258], ["C", "2i", 0.1374, 0.9563, 0.8335], ["C", "2i", 0.094, 0.6938, 0.0425], ["C", "2i", 0.1401, 0.3912, 0.7617], ["C", "2i", 0.1487, 0.7729, 0.5679], ["C", "2i", 0.219, 0.0982, 0.5452], ["C", "2i", 0.1881, 0.8193, 0.2896], ["C", "2i", 0.2253, 0.6989, 0.1161], ["C", "2i", 0.262, 0.6751, 0.3526], ["C", "2i", 0.3475, 0.4895, 0.1435], ["C", "2i", 0.3805, 0.0079, 0.5972], ["C", "2i", 0.3885, 0.8306, 0.0905], ["C", "2i", 0.4177, 0.7201, 0.3987], ["C", "2i", 0.4646, 0.9033, 0.3727], ["O", "2i", 0.0696, 0.6316, 0.5655], ["S", "2i", 0.3084, 0.0162, 0.2913], ["S", "2i", 0.3797, 0.7605, 0.628]], "relaxed_in": "r²SCAN+rVV10", "starting_structure": "a measured one from the Crystallography Open Database"}, "ground_state": {"method": "r²SCAN+rVV10", "program": "dft", "energy_above_hull_meV_per_atom": 198, "band_gap_eV": 0.38, "magnetic_order": "none"}, "notes_on_the_results": {"notes": ["The gap with spin–orbit coupling is HSE06's, plus the 0.01 eV that the coupling adds to the gap in r²SCAN on this structure."]}, "run_times": {"this_property": ["HSE06 single point with band energies (72 atoms, 18 k-points, bands at 9 k-points): 79 s on 32 vCPUs (Intel Xeon).", "r²SCAN single point, 2 runs (72 atoms): 13 s (16 k-points) and 34 s (60 k-points) on 16 vCPUs (Intel Xeon).", "r²SCAN single point with band energies, 2 runs (72 atoms, 40 k-points): 23 s (bands at 130 k-points) and 32 s (bands at 23 k-points) on 16 vCPUs.", "r²SCAN+SOC single point with band energies (72 atoms, 24 k-points, with a search for the band edges over many further k-points): 25 s on 16 vCPUs (AMD EPYC).", "Together these used 76 vCPU-minutes.", "Of these, the runs added for a study of the band edges with spin–orbit coupling (methods run: r²SCAN, r²SCAN+SOC) used 34 vCPU-minutes.", "A calculation may also rest on runs that weren't added for it."]}}